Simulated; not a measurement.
{"formula": "Ti2Pd2InBi", "space_group": "I-42d", "property": "elastic stiffness", "method": {"name": "r²SCAN, from the stresses under strains of about 1% with the atoms relaxed, at 0 K", "program": "dft", "known_error": "In our tests of r²SCAN on semiconductors and insulators without moments, the bulk modulus was typically 6% from the measured one (167 crystals), and the shear modulus 4%, mostly too high (57). The strained cells have tetrahedra with Blöchl's correction."}, "notes": ["The constants are the independent ones, in Voigt's notation, with x along a and y in the plane of a and b.", "The first three moduli are a polycrystal's, as Hill's means of Reuss's and Voigt's bounds, and they give the sound speeds and the Debye temperature. The hydrostatic bulk modulus is a single crystal's, in the limit of zero pressure. The minimum conductivity is Cahill's estimate of what vibrations alone would carry in the same solid fully disordered, at high temperature, and isn't the crystal's.", "An elastically stable crystal can still have unstable vibrations.", "The values leave out spin–orbit coupling.", "The remaining notes are on the crystal's structure and ground state.", "Without spin–orbit coupling, the gap in r²SCAN of a compound of Pb, Bi or Po can be far wider than the real one, as it is in PbTe and Bi₂Te₃."], "structure": {"cell": {"a": 6.236, "c": 12.52}, "sites": [["Ti", "8c", 0, 0, 0.2439], ["Pd", "8d", 0.2456, 0.25, 0.125], ["In", "4a", 0, 0, 0], ["Bi", "4b", 0, 0, 0.5]], "relaxed_in": "r²SCAN", "starting_structure": "a calculated one from the Open Quantum Materials Database"}, "values": {"bulk_modulus_GPa": 118, "shear_modulus_GPa": 42.8, "young_modulus_GPa": 115, "poisson_ratio": 0.34, "elastically_stable": true, "elastic_constants_GPa": {"C11": 166, "C12": 96.2, "C13": 94.9, "C33": 161, "C44": 49.9, "C66": 49.0}, "density_g_per_cm3": 8.63, "hydrostatic_bulk_modulus_GPa": 118, "bulk_modulus_bounds_GPa": [118, 118], "shear_modulus_bounds_GPa": [42.1, 43.5], "universal_anisotropy_index": 0.16, "bulk_over_shear_modulus": 2.76, "young_moduli_along_x_y_z_GPa": [94.9, 94.9, 92.1], "linear_compressibilities_along_x_y_z_per_TPa": [2.74, 2.74, 2.99], "longitudinal_sound_speed_km_per_s": 4.51, "transverse_sound_speed_km_per_s": 2.23, "mean_sound_speed_km_per_s": 2.5, "debye_temperature_K": 273, "minimum_lattice_thermal_conductivity_W_per_m_K": 0.67}, "ground_state": {"method": "r²SCAN", "program": "dft", "energy_above_hull_meV_per_atom": 31, "magnetic_order": "none"}, "run_times": {"this_property": ["r²SCAN relaxation in a fixed cell for the elastic constants, 4 runs (12 atoms, 11×11×11 k-mesh): from 48 s (4 steps) to 94 s (5 steps) on 16 vCPUs (AMD EPYC), summing to 5.0 min."]}}